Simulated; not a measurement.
{"material": "amorphous Al₅₀Ge₅₀ oxide", "nominal_atomic_percent": {"Al": 18.18, "Ge": 18.18, "O": 63.64}, "how_its_cells_were_made": "The learned potential PET-MAD-S 1.6 cooled 6 melts of about 99 atoms (starting temperature 3200 to 3900 K) at 71 to 87 K/ps, with its pressure corrected to DFT's, to 45% of their starting temperature, and then to 300 K in a few ps. VASP, in r²SCAN+rVV10 without spin, then relaxed each glass's atoms and volume at 0 K. Springs kept the hot anions from pairing. So fast a quench leaves more disorder than a real glass has, and the composition may really crystallise or unmix.", "cell": "Number 2 of 6. One cell's values scatter about the glass's.", "atoms_in_the_cell": {"Al": 18, "Ge": 18, "O": 63}, "structure": {"method": "A learned potential's quench, last relaxed in r²SCAN+rVV10 by our DFT code.", "cubic_cell_side_angstrom": 10.82, "positions_angstrom": {"Al": [[0.18, 3.58, 8.82], [8.82, 7.88, 8.11], [0.97, 10.43, 2.8], [1.26, 4.84, 2.52], [1.34, 8.4, 6.96], [5.47, 3.11, 10.44], [7.63, 10.81, 2.55], [4.41, 1.54, 7.62], [7.93, 8.78, 0.04], [2.55, 2.73, 9.45], [4.0, 3.72, 5.66], [10.12, 9.82, 5.68], [1.79, 5.03, 7.16], [8.3, 8.21, 2.76], [3.68, 6.86, 6.6], [6.57, 4.03, 6.83], [9.64, 1.21, 4.2], [9.05, 1.77, 7.26]], "Ge": [[5.95, 5.95, 4.37], [6.95, 0.66, 9.32], [10.8, 2.31, 0.96], [4.29, 9.79, 5.73], [6.68, 5.92, 1.17], [4.14, 0.3, 2.97], [1.78, 2.22, 4.17], [4.25, 3.41, 2.73], [5.15, 10.69, 0.41], [3.53, 8.57, 9.51], [1.91, 7.69, 1.2], [0.96, 0.58, 8.1], [8.48, 3.71, 10.63], [7.22, 8.74, 5.34], [0.2, 8.9, 9.56], [5.96, 6.53, 8.96], [9.29, 5.04, 6.63], [10.64, 6.8, 4.39]], "O": [[4.26, 2.76, 9.25], [8.34, 3.44, 6.93], [5.2, 2.9, 6.65], [9.43, 5.69, 5.04], [0.25, 8.2, 5.43], [1.73, 8.92, 2.41], [7.2, 7.73, 9.14], [2.03, 6.02, 1.53], [4.73, 3.63, 1.12], [1.0, 2.56, 10.3], [9.23, 0.7, 5.89], [4.42, 9.74, 3.99], [8.33, 1.42, 3.14], [4.41, 7.38, 8.43], [8.61, 8.85, 6.46], [7.95, 4.73, 1.15], [5.91, 10.61, 2.06], [7.23, 7.34, 4.22], [9.2, 8.82, 9.69], [9.85, 7.5, 3.02], [5.98, 1.41, 10.72], [8.58, 6.21, 7.63], [0.07, 4.52, 7.15], [4.87, 6.92, 5.31], [0.06, 3.85, 1.75], [2.03, 8.88, 8.71], [0.09, 2.41, 4.31], [0.43, 0.84, 1.71], [4.5, 4.43, 4.12], [2.41, 3.37, 2.84], [4.7, 1.89, 3.48], [0.36, 10.67, 9.57], [1.89, 4.14, 8.67], [0.74, 10.26, 6.76], [3.12, 8.61, 6.29], [2.5, 2.83, 5.6], [2.53, 1.33, 8.33], [1.9, 6.73, 7.09], [5.64, 5.86, 10.57], [2.32, 0.61, 3.62], [10.74, 2.03, 7.85], [5.94, 5.27, 7.85], [9.13, 2.2, 0.4], [0.56, 7.92, 0.1], [6.84, 4.78, 5.28], [10.53, 10.45, 4.04], [4.33, 10.1, 9.75], [7.82, 9.64, 3.95], [1.1, 5.68, 4.06], [8.49, 9.61, 1.57], [3.63, 0.3, 1.27], [3.87, 0.52, 6.28], [5.9, 9.29, 6.29], [3.46, 5.05, 6.59], [10.65, 8.1, 8.0], [5.89, 0.74, 8.01], [9.68, 4.36, 9.58], [7.01, 3.47, 9.72], [7.48, 7.49, 1.24], [6.77, 10.03, 10.37], [3.43, 7.96, 0.3], [5.75, 5.85, 2.61], [8.49, 1.0, 8.71]]}}, "density": {"method": "The volume that VASP's r²SCAN+rVV10 gave after the learned potential's quench.", "known_error": "It was 4% from the measured density (root mean square) in 45 oxide glasses and dense films.", "g_per_cm3": 3.67}, "thermal_conductivity": {"method": "Calculated by the harmonic theory of Allen and Feldman, in r²SCAN+rVV10 without spin, by our plane-wave PAW DFT code. That relaxed the cell's atoms again at its volume, to 0.003 eV/Å, and found its force constants by perturbation theory, at 500 eV and Γ. They were interpolated to 4×4×4 wavevectors, with the long-ranged forces of the Born charges. A mode's diffusivity sums its couplings to the others by the heat flux, and we gave that sum's delta function a Gaussian's standard deviation of 1.3 meV, which is four spacings of the lower half of the modes. The modes have Bose–Einstein statistics, and the structure is frozen at every temperature. Anharmonicity, the long free paths of sound waves, any electrons' heat and a film's interfaces are left out.", "known_error": "It usually reads low, and it failed its check on films. For about 55 bulk oxide glasses at room temperature, it gave a median 0.8 of the measured value, and 0.65 to 1.1 for eight in ten. About a quarter of those were measured as diffusivities, which we multiplied by our own heat capacities. For 19 oxide and nitride films the median was 0.8 too, but that range was 0.5 to 1.6, and it predicted the changes between one laboratory's films no better than assuming none. In–Zn and In–Ga–Zn oxides read 0.45 to 0.75, and no oxide of Hf or Zr could be checked. Other temperatures are nearly unchecked, and the cold values can be much lower still, as Si₃N₄'s was at 100 K.", "at_300_k_w_per_m_k": 0.836, "along_x_y_and_z_at_300_k_w_per_m_k": [0.871, 0.829, 0.809], "by_temperature_w_per_m_k": {"100 K": 0.412, "150 K": 0.579, "200 K": 0.694, "250 K": 0.776, "300 K": 0.836, "400 K": 0.915, "500 K": 0.961, "600 K": 0.99}}, "dielectric_response": {"method": "Perturbation theory in r²SCAN+rVV10 by our DFT code, on a shifted 2×2×2 mesh, with the ions' part from the harmonic modes at Γ. One soft mode can dominate that part in a cell.", "known_error": "These weren't themselves checked against measurements. In 356 oxide cells both constants were a median 2% above those of a method in VASP, whose static constant erred by about 25% against measured oxides. That one was 1.6 to 1.8 times too high for five of nine films with much La or Zr, and only 0.4 to 0.6 of the four highest measured constants, those of Nb₂O₅, SrTa₂O₆, LaLuO₃ and a bismuth borate.", "electronic_dielectric_constant": 2.84, "static_dielectric_constant": 7.66, "mean_born_charges_e": {"Al": 2.84, "Ge": 3.32, "O": -1.76}}, "run_times": ["r²SCAN+rVV10 relaxation, perturbation theory with a field and Allen–Feldman sums in our DFT code (99 atoms): 432 s on 16 vCPUs (AMD EPYC)."]}